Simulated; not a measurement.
{"formula": "Mn3Ge", "space_group": "I4/mmm", "property": "surface energy and work function", "of": {"face": "(1 0 1)", "terminations": ["half a plane of Mn, with Ge at 0.83 Å beneath it as cut", "half a plane of Mn, with Mn at 0.83 Å and Mn at 1.67 Å beneath it as cut"]}, "method": {"name": "r²SCAN on a slab", "program": "dft", "known_error": "In our r²SCAN tests on four faces of Fe and Ni, work functions were 0.25 to 1.0 eV too low, and Fe's mean surface energy matched measurement; other magnets' are untested."}, "notes": ["The slab was started in the crystal's magnetic order, and no other was tried at the face.", "The surface stress is rough: in our test on one face of a metal, it went from 0.8 to 1.9 N/m with the mesh and the thickness.", "The moments are sizes, for each element's outermost atoms, however deep those lie. Each is within a sphere whose radius is about 0.4 of its atom's shortest bond, so a change in that bond at the face changes the value by that alone.", "The cut leaves half of one plane on each side, and a face that ends in a whole plane can have very different values.", "The cut breaks 32.5 Mn–Ge (2.62 to 2.65 Å) and 32.5 Mn–Mn (2.62 to 2.65 Å) bonds per nm², for the two new faces together.", "The slab's two sides differ, so its energy and stress are their means, and any pair of numbers is in the order of the terminations.", "The slab is bare and stoichiometric. A learned potential (PET-OMat) chose its cut and starting positions, from which r²SCAN relaxed it, with its middle held. A reconstruction may have been missed, and no other thickness was tried.", "The remaining notes are on the crystal's structure and ground state.", "r²SCAN can give a metal moments that are too large, or that the real one lacks, and can choose the wrong order.", "r²SCAN's large moments on Mn made several metals' volumes over 5% too large in our tests."], "values": {"mean_surface_energy_J_per_m2": 1.72, "work_function_eV": [3.78, 4.04], "mean_tensile_surface_stress_averaged_over_directions_N_per_m": 0.0, "outer_atoms_move_out_from_slab_middle_A": [{"Mn": -0.06}, {"Mn": 0.37}], "moment_within_spheres_of_topmost_atoms_μB": [{"Mn": 3.63}, {"Mn": 4.23}], "their_moment_within_spheres_in_the_crystal_μB": [{"Mn": 2.48}, {"Mn": 2.48}]}, "structure": {"cell": {"a": 3.754, "c": 7.286}, "sites": [["Mn", "2a", 0, 0, 0], ["Mn", "4d", 0, 0.5, 0.25], ["Ge", "2b", 0, 0, 0.5]], "relaxed_in": "r²SCAN", "starting_structure": "a calculated one from the Open Quantum Materials Database", "slab": {"atoms": 32, "thickness_A": 13.3, "surface_cell": {"a": 3.75, "b": 8.2, "gamma": 90.0}}}, "ground_state": {"method": "r²SCAN", "program": "dft", "energy_above_hull_meV_per_atom": 0, "magnetic_order": "ferrimagnetic"}, "notes_on_the_results": {"notes": ["Another cut of this face gives 1.75 J/m², as the mean of its two sides.", "Another cut of this face gives 1.87 J/m²."]}, "run_times": {"this_property": ["The learned potential PET-OMat, first guess at the structure, which DFT may not use (4 atoms): 9 s on 4 vCPUs (AMD EPYC).", "The learned potential PET-OMat, screening and relaxations of candidate slabs, 3 runs (at most 96 atoms): from 22 s (1 face) to 80 s (13 faces) on 16 vCPUs, summing to 2.3 min.", "r²SCAN relaxation in a fixed cell, 5 runs (spin-polarised, cell with vacuum): from 33 s (12 atoms, 100 k-points, 7 steps) to 2.9 min (32 atoms, 50 k-points, 8 steps) on 16 vCPUs (AMD EPYC), summing to 7.3 min.", "r²SCAN single point, 7 runs (spin-polarised): from 25 s (12 atoms, 225 k-points, cell with vacuum) to 2.7 min (32 atoms, 105 k-points, cell with vacuum) on 16 vCPUs (AMD EPYC), summing to 8.9 min.", "r²SCAN single point, 3 runs (4 atoms, spin-polarised): from 52 s (4,050 k-points) to 95 s (4,092 k-points) on 4 vCPUs (AMD EPYC), summing to 3.5 min.", "Together these used 5.2 vCPU-hours.", "These runs were for 5 cuts of its faces together."]}}